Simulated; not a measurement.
{"formula": "Ba3BiO", "space_group": "Pm-3m", "property": "surface energy and work function", "of": {"face": "(1 0 0)", "terminations": ["Ba2O, with BaBi at 2.71 Å beneath it as cut", "BaBi, with Ba2O at 2.71 Å beneath it as cut"]}, "method": {"name": "r²SCAN+rVV10 on a slab", "program": "dft", "known_error": "In our r²SCAN tests, work functions were 0.2 eV too low on average and up to 0.7 (37 faces of 16 crystals), and five elements' mean surface energies within 21% of measurement; compounds' are untested."}, "notes": ["The surface stress is rough: in our test on one face of a metal, it went from 0.8 to 1.9 N/m with the mesh and the thickness.", "The cut breaks 13.7 Ba–Bi (3.83 Å) and 3.4 Ba–O (2.71 Å) bonds per nm², for the two new faces together.", "The slab's two sides differ, so its energy and stress are their means, and any pair of numbers is in the order of the terminations.", "The slab is bare and stoichiometric. A learned potential (PET-OMat) chose its cut and starting positions, from which r²SCAN+rVV10 relaxed it, with its middle held. A reconstruction may have been missed, and no other thickness was tried.", "The values leave out spin–orbit coupling."], "caution": "Some of these results are doubtful; see the notes after them.", "values": {"mean_surface_energy_J_per_m2": 0.47, "work_function_eV": [2.8, 2.02], "mean_tensile_surface_stress_averaged_over_directions_N_per_m": 0.9, "outer_atoms_move_out_from_slab_middle_A": [{"Ba": 0.25, "O": -0.13}, {"Ba": 0.17, "Bi": -0.25}]}, "structure": {"cell": {"a": 5.412}, "sites": [["Ba", "3c", 0, 0.5, 0.5], ["Bi", "1a", 0, 0, 0], ["O", "1b", 0.5, 0.5, 0.5]], "relaxed_in": "r²SCAN+rVV10", "starting_structure": "a calculated one from the Alexandria database", "slab": {"atoms": 15, "thickness_A": 16.2, "surface_cell": {"a": 5.41, "b": 5.41, "gamma": 90.0}}}, "ground_state": {"method": "r²SCAN+rVV10", "program": "dft", "energy_above_hull_meV_per_atom": 25, "magnetic_order": "none"}, "notes_on_the_results": {"notes": ["Those differ slightly, which adds to the error of any difference between the runs, and can by itself fail a check.", "Another cut of this face gives 0.57 J/m²."]}, "run_times": {"this_property": ["The learned potential PET-OMat, first guess at the structure, which DFT may not use (5 atoms): 7 s on 4 vCPUs (Intel Xeon).", "The learned potential PET-OMat, screening and relaxations of candidate slabs, 3 runs (at most 112 atoms): from 41 s (1 face) to 3.1 min (7 faces) on 16 vCPUs (AMD EPYC), summing to 5.5 min.", "r²SCAN+rVV10 relaxation in a fixed cell, 4 runs (cell with vacuum): from 18 s (15 atoms, 49 k-points, 5 steps) to 3.8 min (60 atoms, 12 k-points, 7 steps) on 16 vCPUs (AMD EPYC), summing to 5.8 min.", "r²SCAN+rVV10 single point, 5 runs: from 14 s (10 atoms, 600 k-points) to 1.8 min (60 atoms, 25 k-points, cell with vacuum) on 16 vCPUs (AMD EPYC), summing to 3.9 min.", "r²SCAN+rVV10 single point, 2 runs (5 atoms): 24 s (1,200 k-points) and 54 s (1,360 k-points) on 4 vCPUs (AMD EPYC).", "r²SCAN+rVV10 single point (30 atoms, 50 k-points, cell with vacuum): 2.6 min on 16 vCPUs (AMD EPYC).", "Together these used 4.9 vCPU-hours.", "These runs were for 4 cuts of its faces together."]}}